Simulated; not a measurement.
{"formula": "Ag2Mn3V3O12", "space_group": "C2/c", "property": "band gap", "method": {"name": "HSE06, without phonons or spin–orbit coupling", "program": "dft", "known_error": "In our tests on 44 magnetic insulators of 3d metals, HSE06 missed the measured gap, mostly an edge of absorption, by 0.7 eV on average, and was usually too wide."}, "notes": ["The least direct gap is taken within one spin.", "HSE06's band edges were sought on its k-mesh, at points where the ground state's bands lie at or near their edges, and where its own levels pointed to a narrower gap. So a place that symmetry doesn't fix is usually taken from those bands, and is only rough.", "HSE06 can hold up moments and open a false gap in a compound that is really a metal, as many with one d electron or a mixed valence are.", "Coordinates of k are in the reciprocal axes of the conventional cell.", "The remaining notes are on the crystal's structure and ground state.", "r²SCAN+U can choose the wrong magnetic order, or give one to a crystal that really has none."], "caution": "The crystal's structure or ground state is in some doubt; see the notes after the results.", "values": {"band_gap_eV": 1.2, "gap_type": "indirect, but nearly direct", "valence_top_at": "zone-boundary point k = (0.5, 0.5, −0.5)", "conduction_bottom_at": "near k = (0.38, 0.03, −0.11)", "least_direct_gap_eV": 1.22, "least_direct_gap_at": "zone-boundary point k = (0.5, 0.5, −0.5)", "sizes_of_the_largest_moments_within_atomic_spheres_μB": {"Mn": 4.24, "V": 0.16}}, "structure": {"cell": {"a": 11.863, "b": 13.162, "c": 6.831, "beta": 111.93}, "sites": [["Ag", "4a", 0, 0, 0], ["Ag", "4e", 0, 0.4967, 0.25], ["Mn", "4e", 0, 0.7703, 0.25], ["Mn", "8f", 0.209, 0.3394, 0.6197], ["V", "4e", 0, 0.2066, 0.25], ["V", "8f", 0.2279, 0.3883, 0.1209], ["O", "8f", 0.0411, 0.2781, 0.4817], ["O", "8f", 0.1146, 0.1271, 0.2525], ["O", "8f", 0.1216, 0.099, 0.8233], ["O", "8f", 0.1575, 0.4951, 0.6019], ["O", "8f", 0.1613, 0.3262, 0.8806], ["O", "8f", 0.2154, 0.3183, 0.3272]], "relaxed_in": "r²SCAN+U (U = 1.7 eV on Mn and 1 eV on V)", "starting_structure": "a calculated one from the Materials Project"}, "ground_state": {"method": "r²SCAN+U", "program": "dft", "energy_above_hull_meV_per_atom": 2, "band_gap_eV": 0.32, "magnetic_order": "ferromagnetic"}, "notes_on_the_results": {"notes": ["Both edges belong to the majority spin.", "The remaining notes are on the crystal's structure and ground state.", "A distortion to a lower symmetry shifts atoms by up to 0.08 Å, which is averaged out in the structure that is given."]}, "run_times": {"this_property": ["HSE06 single point with band energies (40 atoms, 18 k-points, bands at 6 k-points, spin-polarised): 3.4 min on 32 vCPUs (AMD EPYC)."]}}